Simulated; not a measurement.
{"formula": "H5IO6", "space_group": "P2_1/c", "property": "electric field gradients and quadrupole couplings", "method": {"name": "r²SCAN+rVV10", "program": "dft", "known_error": "In our tests on 74 crystals, 83 quadrupole couplings of various elements lay typically 10% from the measured ones, and within 25% four times in five, though small ones can be far off."}, "notes": ["The gradients are for atoms at rest. Vzz is the tensor's principal value of largest size. A coupling is the size of eQVzz/h, for the isotope's tabulated quadrupole moment Q (Stone, IAEA, INDC(NDS)-0833, 2021). A site's number counts its element's sites in the structure's order.", "Spin–orbit coupling is left out, which can move the gradients at and beside I. In our tests it moved some heavy elements' by next to nothing, and Bi's in Bi₂Se₃ by over half.", "Our tests had no ²H. Where water or a CH₃, NH₃ or NH₄ group turns, a measured coupling is an average, and can be far smaller.", "The remaining notes are on the crystal's structure and ground state.", "In a crystal of molecules, the gap in r²SCAN+rVV10 was typically 35 to 45% narrower than by G₀W₀ in our tests."], "caution": "Some of these results are doubtful; see the notes after them.", "structure": {"cell": {"a": 4.888, "b": 18.227, "c": 5.556, "beta": 120.21}, "sites": [["H", "4e", 0.0106, 0.2401, 0.2315], ["H", "4e", 0.1459, 0.0583, 0.1446], ["H", "4e", 0.3428, 0.4998, 0.157], ["H", "4e", 0.3987, 0.1338, 0.8755], ["H", "4e", 0.4546, 0.6907, 0.0174], ["I", "4e", 0.139, 0.6211, 0.1661], ["O", "4e", 0.0824, 0.5655, 0.4257], ["O", "4e", 0.1356, 0.1977, 0.345], ["O", "4e", 0.1945, 0.0804, 0.6337], ["O", "4e", 0.2248, 0.6808, 0.9283], ["O", "4e", 0.4372, 0.5504, 0.1877], ["O", "4e", 0.4776, 0.6698, 0.4663]], "relaxed_in": "r²SCAN+rVV10", "starting_structure": "a measured one from the Crystallography Open Database"}, "values": {"sites": {"H1": {"Vzz_1e21_V_per_m2": 3.2, "asymmetry": 0.15, "isotope": "2H", "quadrupole_coupling_size_MHz": 0.221, "highest_NQR_line_MHz": 0.174}, "H2": {"Vzz_1e21_V_per_m2": 3.26, "asymmetry": 0.13, "isotope": "2H", "quadrupole_coupling_size_MHz": 0.225, "highest_NQR_line_MHz": 0.176}, "H3": {"Vzz_1e21_V_per_m2": 2.61, "asymmetry": 0.16, "isotope": "2H", "quadrupole_coupling_size_MHz": 0.18, "highest_NQR_line_MHz": 0.143}, "H4": {"Vzz_1e21_V_per_m2": 2.3, "asymmetry": 0.24, "isotope": "2H", "quadrupole_coupling_size_MHz": 0.159, "highest_NQR_line_MHz": 0.128}, "H5": {"Vzz_1e21_V_per_m2": 3.19, "asymmetry": 0.14, "isotope": "2H", "quadrupole_coupling_size_MHz": 0.22, "highest_NQR_line_MHz": 0.173}, "I": {"Vzz_1e21_V_per_m2": -12.6, "asymmetry": 0.36, "Vzz_axis": "towards a neighbouring O", "isotope": "127I", "quadrupole_coupling_size_MHz": 210, "highest_NQR_line_MHz": 61.5}, "O1": {"Vzz_1e21_V_per_m2": -14.9, "asymmetry": 0.89, "isotope": "17O", "quadrupole_coupling_size_MHz": 9.21, "highest_NQR_line_MHz": 2.48}, "O2": {"Vzz_1e21_V_per_m2": -14.6, "asymmetry": 0.8, "isotope": "17O", "quadrupole_coupling_size_MHz": 9.06, "highest_NQR_line_MHz": 2.48}, "O3": {"Vzz_1e21_V_per_m2": 17.1, "asymmetry": 0.28, "isotope": "17O", "quadrupole_coupling_size_MHz": 10.6, "highest_NQR_line_MHz": 3.12}, "O4": {"Vzz_1e21_V_per_m2": -14.6, "asymmetry": 0.83, "isotope": "17O", "quadrupole_coupling_size_MHz": 9.05, "highest_NQR_line_MHz": 2.46}, "O5": {"Vzz_1e21_V_per_m2": -14.4, "asymmetry": 0.86, "isotope": "17O", "quadrupole_coupling_size_MHz": 8.89, "highest_NQR_line_MHz": 2.41}, "O6": {"Vzz_1e21_V_per_m2": 14.7, "asymmetry": 0.96, "isotope": "17O", "quadrupole_coupling_size_MHz": 9.09, "highest_NQR_line_MHz": 2.42}}}, "ground_state": {"method": "r²SCAN+rVV10", "program": "dft", "energy_above_hull_meV_per_atom": 35, "magnetic_order": "none"}, "notes_on_the_results": {"notes": ["By Löwdin's projections, I's p orbital along the axis of Vzz holds 0.80 electrons, and the two across it 0.83 each on average. These counts move charge from anions to cations, so they compare only between sites with like neighbours, and to about 0.03 electron. In our tests an imbalance of under 0.2 electron followed the gradient poorly.", "Where the asymmetry is near 1, Vzz's sign and axis say little."]}, "run_times": {"this_property": ["r²SCAN+rVV10 single point with electric field gradients (48 atoms, 84 k-points): 24 s on 16 vCPUs (Intel Xeon).", "r²SCAN+rVV10 single point (48 atoms, 84 k-points): 38 s on 16 vCPUs (Intel Xeon).", "Together these used 17 vCPU-minutes."]}}